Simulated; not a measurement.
{"formula": "PtO2", "space_group": "R-3m", "property": "one free layer's structure and bands, and the energy to peel it off the crystal", "method": {"name": "r²SCAN+rVV10, with HSE06 for the gap that is marked so", "program": "dft", "known_error": "In our tests its exfoliation energies lay within the wide scatter of measurements for three crystals and 35% under the one measurement for a fourth, the gaps of 11 monolayers were on average a fifth narrower than tunnelling spectra give on a substrate (which itself narrows them), and the ionisation energies of three dichalcogenides were within 0.15 eV of the usual values on a substrate, so that with the narrow gaps their affinities came out 0.4 to 0.6 eV too large, while wide-gap BN's ionisation energy was 1.5 eV too small. Those tests were all without HSE06."}, "notes": ["The layer's other figures leave out spin–orbit coupling.", "The shortest contact between the crystal's layers is O–O.", "The layer was relaxed with about 14 Å of vacuum between its images, keeping its symmetry, and wasn't tested for distortions or unstable vibrations. Its cell is converged to about 0.3% by its stress, with any steps made between relaxations in fixed cells.", "The space group and the ground state are the bulk crystal's, as are the sizes of the errors in the later notes, though their warnings about the method hold for the layer too.", "The remaining notes are on the crystal's structure and ground state.", "In our tests on compounds of Rh, Ir, Pd, Pt or Au with oxygen or a halogen, the gap in r²SCAN+rVV10 was typically 30 to 50% narrower than HSE06's, which may itself be too wide."], "caution": "Some of these results are doubtful; see the notes after them.", "structure": {"free_layer": {"layer_group_in_its_standard_setting": "p-3m1", "cell": {"a": 3.109, "b": 3.109, "gamma": 120.0}, "columns": ["element", "x", "y", "height_Å"], "atoms": [["Pt", 0.0, 0.0, 0.0], ["O", 0.6667, 0.3333, -0.943], ["O", 0.3333, 0.6667, 0.943]], "relaxed_in": "r²SCAN+rVV10"}, "bulk_crystal": {"cell": {"a": 3.109, "c": 14.504}, "sites": [["Pt", "3a", 0, 0, 0], ["O", "6c", 0, 0, 0.3983]], "relaxed_in": "r²SCAN+rVV10", "starting_structure": "a calculated one from the Alexandria database"}}, "values": {"exfoliation_energy_meV_per_Å2": 13.5, "exfoliation_energy_meV_per_atom": 38, "exfoliation_energy_from_a_better_stacking_meV_per_Å2": 30.0, "layer_band_gap_eV": 2.12, "layer_gap_is_direct": false, "layer_least_direct_gap_eV": 2.61, "layer_valence_top_at": "a point 0.2 of the way from Γ to M", "layer_conduction_bottom_at": "a point 0.7 of the way from Γ to M", "layer_band_gap_hse06_eV": 3.46, "layer_band_gap_with_spin_orbit_eV": 2.14, "layer_ionisation_energy_eV": 7.29, "layer_electron_affinity_eV": 5.16, "layer_magnetic_order": "none", "layer_thickness_between_outermost_nuclei_Å": 1.89, "layer_strain_when_freed_percent": 0.0, "layer_spacing_in_the_crystal_Å": 4.83, "shortest_contact_between_layers_Å": 2.95}, "ground_state": {"method": "r²SCAN+rVV10", "program": "dft", "energy_above_hull_meV_per_atom": 116, "magnetic_order": "none"}, "notes_on_the_results": {"notes": ["By an estimate from runs of rigid layers, the crystal would gain 16.6 meV/Å² by sliding its layers to another stacking.", "Where the edges lie is less sure than the gap, since other valleys may come close.", "In HSE06, by the DFT code, at the same positions and without spin–orbit coupling, the layer's gap is 3.46 eV, indirect by 0.48 eV. The crystal's gap in HSE06 is 3.13 eV.", "In the DFT code's r²SCAN+rVV10, the layer's gap is 2.14 eV with spin–orbit coupling and 2.12 eV without.", "The remaining notes are on the crystal's structure and ground state.", "The crystal lies 116 meV per atom above another structure of this formula, a measured one (COD 1530633) in space group Pnnm."]}, "run_times": {"this_property": ["r²SCAN+rVV10 single point, 23 runs (3 atoms): from 3 s to 15 s (both of those: 384 k-points) on 4 vCPUs, summing to 3.0 min.", "r²SCAN+rVV10 relaxation in a fixed cell, 2 runs (3 atoms, 64 k-points, cell with vacuum): 4 s (4 steps) and 8 s (3 steps) on 4 vCPUs.", "r²SCAN+rVV10 single point with band energies, 6 runs (3 atoms, 64 k-points, cell with vacuum): from 4 s (bands at 12 k-points) to 19 s (bands at 73 k-points) on 4 vCPUs, summing to 46 s.", "HSE06 single point with band energies, 2 runs (3 atoms): 6 s (256 k-points, bands at 3 k-points) and 9 s (144 k-points, bands at 4 k-points) on 16 vCPUs (AMD EPYC).", "r²SCAN+rVV10+SOC single point with band energies (3 atoms, 98 k-points, bands at 13 k-points, cell with vacuum): 6 s on 4 vCPUs (AMD EPYC).", "Together these used 20 vCPU-minutes."]}}